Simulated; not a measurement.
{"formula": "LaTe3", "space_group": "Cmcm", "property": "sound speeds, the Debye temperature, and rough estimates of the thermal conductivity", "method": {"name": "Christoffel's equation for sound, starting from the crystal as relaxed in rev-vdW-DF2", "program": "VASP 6.6.1", "run_in": "rev-vdW-DF2", "by_quantity": ["Debye temperature, longitudinal speed of sound, transverse speed of sound: rev-vdW-DF2, from the elastic constants"], "in_general": "The elastic constants, from strained cells in the ground state's own method, give the speeds and the Debye temperature. Cahill's model gives the conductivity of a glass, and Slack's formula a rough one for the crystal, with no scattering calculated and the anharmonicity guessed from Poisson's ratio. In our test on 51 measured crystals, with r²SCAN's elastic constants, Slack's was typically off by a factor of 2.6, either way. The ground state's own program gives the stresses. Our own scripts fit the elastic constants to them, and apply the published formulas."}, "caution": "Some of these results are doubtful; see the notes after them.", "values": {"longitudinal_sound_speed_of_a_polycrystal_in_km/s": 3.25, "shear_sound_speed_of_a_polycrystal_in_km/s": 1.83, "Debye_mean_of_the_sound_speeds_in_km/s": 1.94, "highest_sound_speed_in_any_direction_in_km/s": 4.32, "lowest_sound_speed_in_any_direction_in_km/s": 1.42, "acoustic_impedance_of_a_polycrystal_in_MRayl": 21.9, "Debye_temperature_from_the_elastic_constants_in_K": 182, "least_lattice_thermal_conductivity_at_300_K_by_Cahill's_model_in_W/(m_K)": 0.37, "lattice_thermal_conductivity_at_300_K_by_Slack's_formula_in_W/(m_K)": null}, "structure": {"cell": {"a": 4.414, "b": 26.363, "c": 4.415}, "sites": [["La", "4c", 0, 0.169, 0.25], ["Te", "4c", 0, 0.2958, 0.25], ["Te", "4c", 0, 0.5704, 0.25], ["Te", "4c", 0, 0.9299, 0.25]], "relaxed_in": "rev-vdW-DF2", "starting_structure": "a calculated one from the Materials Project"}, "notes_on_the_results": {"notes": ["Sound, from the elastic constants by VASP's rev-vdW-DF2: in a polycrystal 3.25 km/s lengthwise and 1.83 in shear, from a bulk modulus of 41.0 GPa, a shear modulus of 22.5 GPa and a density of 6.75 g/cm³. Its acoustic impedance is 21.9 MRayl.", "The three waves' speeds in km/s are 3.73, 2.74 and 1.42 along a; 2.74, 1.42 and 1.42 along b; 3.72, 2.74 and 1.42 along c. Over all directions they range from 1.42 to 4.32.", "Debye temperature: 182 K, from a mean speed of 1.94 km/s, which is over the single crystal's directions and weights the slowest waves most.", "Cahill's model gives 0.37 W/(m K) at 300 K for the conductivity that its lattice would have as a glass, which is roughly the least that it could have.", "In rev-vdW-DF2 it is a metal, whose electrons carry and scatter heat, so Slack's estimate is left out.", "A strain moves atoms by up to 0.09 Å, so a constant may depend on the strain's size."]}, "run_times": {"this_calculation": ["The learned potential PET-OMat, finite-difference Hessian to precondition DFT's relaxation, 7 runs (8 atoms): 7 to 14 s each on 4 vCPUs, summing to 58 s.", "VASP, rev-vdW-DF2 relaxation in a fixed cell for the elastic constants, 7 runs (8 atoms, 15×15×15 k-mesh): from 38 min (2 steps) to 1.7 h (3 steps) on 16 vCPUs, summing to 8.6 h.", "VASP, rev-vdW-DF2 single point for the elastic constants (8 atoms, 15×15×15 k-mesh): 22 min on 16 vCPUs (AMD EPYC).", "Together these used 143 vCPU-hours."]}}